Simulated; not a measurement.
{"formula": "C12H6KN4O2S", "space_group": "P2_1/m", "property": "surface energy and band edges", "of": {"face": "(0 0 1)", "termination": "H, with H at 0.50 Å and C at 1.03 Å beneath it as cut"}, "method": {"name": "r²SCAN+rVV10 on a slab, with HSE06 for the band edges that are marked so", "program": "dft", "known_error": "Magnets with a gap are untested, and on ten faces of other crystals ionisation energies were on average 0.8 eV too low in r²SCAN and 0.4 eV off in HSE06, and up to 1.7 and 1.1 too low."}, "notes": ["The slab was started in the crystal's magnetic order, and no other was tried at the face.", "Layers, chains or molecules can stay where the learned potential left them, with forces under the limit, so the outer atoms' moves are unsure.", "The cut parts a slightly buckled plane of atoms, and a face that ends in the whole plane can have very different values.", "The cut breaks 6.5 K–O (2.90 Å) bonds per nm², for the two new faces together.", "The slab's atoms weren't shaken in DFT, so any distortion that orders the orbitals at the face may have been missed. In our tests with a U on six faces whose ions have a choice of orbitals, shaking lowered two surface energies, by 12 and 23%.", "The slab is bare and stoichiometric. A learned potential (PET-OMat) chose its cut and starting positions, from which r²SCAN+rVV10 relaxed it, with its middle held. A reconstruction may have been missed.", "The remaining notes are on the crystal's structure and ground state.", "r²SCAN+rVV10 can choose the wrong magnetic order, or give one to a crystal that really has none."], "caution": "The crystal's structure or ground state is in some doubt; see the notes after the results.", "structure": {"cell": {"a": 9.536, "b": 6.463, "c": 9.754, "beta": 108.87}, "sites": [["K", "2e", 0.1414, 0.25, 0.1311], ["C", "2e", 0.2419, 0.25, 0.53], ["C", "2e", 0.3177, 0.25, 0.6791], ["C", "2e", 0.458, 0.25, 0.4734], ["C", "2e", 0.4701, 0.25, 0.7252], ["C", "2e", 0.5114, 0.25, 0.1214], ["C", "2e", 0.5313, 0.25, 0.3625], ["C", "2e", 0.5439, 0.25, 0.6221], ["C", "2e", 0.6648, 0.25, 0.1506], ["C", "2e", 0.688, 0.25, 0.4029], ["C", "2e", 0.7018, 0.25, 0.6625], ["C", "2e", 0.7538, 0.25, 0.2936], ["C", "2e", 0.7738, 0.25, 0.5532], ["O", "4f", 0.0421, 0.0634, 0.8456], ["N", "2e", 0.309, 0.25, 0.4298], ["N", "2e", 0.4461, 0.25, 0.2229], ["N", "2e", 0.7954, 0.25, 0.7985], ["N", "2e", 0.9214, 0.25, 0.6052], ["H", "2e", 0.1217, 0.25, 0.492], ["H", "2e", 0.2558, 0.25, 0.7546], ["H", "2e", 0.4367, 0.25, 0.0101], ["H", "2e", 0.5358, 0.25, 0.8387], ["H", "2e", 0.7127, 0.25, 0.0638], ["H", "2e", 0.8734, 0.25, 0.3229], ["S", "2e", 0.9616, 0.25, 0.7813]], "relaxed_in": "r²SCAN+rVV10", "starting_structure": "a measured one from the Crystallography Open Database", "slab": {"atoms": 156, "thickness_A": 27.7, "surface_cell": {"a": 6.46, "b": 9.54, "gamma": 90.0}}}, "values": {"surface_energy_J_per_m2": 0.16, "ionisation_energy_eV": 3.88, "electron_affinity_eV": 3.48, "ionisation_energy_hse06_eV": 4.15, "electron_affinity_hse06_eV": 3.15, "tensile_surface_stress_averaged_over_directions_N_per_m": 0.0, "outer_atoms_move_out_from_slab_middle_A": {"H": -0.05}}, "ground_state": {"method": "r²SCAN+rVV10", "program": "dft", "energy_above_hull_meV_per_atom": 251, "magnetic_order": "ferromagnetic", "kind_of_order_is_decided_in_this_method": false}, "notes_on_the_results": {"notes": ["The remaining notes are on the crystal's structure and ground state.", "The magnetic order is undecided, since a rougher run with opposed spins, which are slight within the atomic spheres, ended near or below parallel spins and wasn't followed up.", "In r²SCAN+rVV10, a gap as narrow as this crystal's is often half the real one, or less."]}, "run_times": {"this_property": ["The learned potential PET-OMat, first guess at the structure, which DFT may not use (52 atoms): 27 s on 4 vCPUs (AMD EPYC).", "The learned potential PET-OMat, screening and relaxations of candidate slabs, 6 runs: from 9 s (at most 96 atoms) to 34 min (at most 200 atoms, 12 faces) on 16 vCPUs (AMD EPYC), summing to 45 min.", "r²SCAN+rVV10 relaxation in a fixed cell, 6 runs (spin-polarised, cell with vacuum): from 90 s (104 atoms, 8 k-points, 5 steps) to 4.0 min (156 atoms, 9 k-points, 13 steps) on 16 vCPUs (AMD EPYC), summing to 15 min.", "r²SCAN+rVV10 single point, 12 runs (spin-polarised): from 17 s (52 atoms, 60 k-points) to 1.8 min (156 atoms, 15 k-points, cell with vacuum) on 16 vCPUs (AMD EPYC), summing to 10 min.", "r²SCAN+rVV10 single point with band energies, 5 runs (spin-polarised): from 16 s (52 atoms, 18 k-points, bands at 1 k-point) to 3.2 min (156 atoms, 9 k-points, bands at 14 k-points, cell with vacuum) on 16 vCPUs (AMD EPYC), summing to 8.2 min.", "HSE06 single point (52 atoms, 18 k-points, spin-polarised): 46 s on 32 vCPUs (AMD EPYC).", "HSE06 single point, 3 runs (104 atoms, spin-polarised, cell with vacuum): from 3.4 min (4 k-points) to 6.0 min (6 k-points) on 16 vCPUs (AMD EPYC), summing to 14 min.", "Together these used 25 vCPU-hours.", "These runs were for 3 cuts of its faces together."]}}